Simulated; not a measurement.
{"formula": "Ba2PdF6", "space_group": "Cmce", "property": "refractive index and optical absorption", "method": {"name": "r²SCAN by independent particles, moved to HSE06's gap, without excitons, local fields, phonons or spin–orbit coupling", "program": "dft", "known_error": "In our tests on 54 crystals with direct gaps over 1.2 eV, it missed the refractive index measured below the gap by 3% on average, while Abbe numbers were about a quarter too high, and absorption near the edge was often only half the measured."}, "notes": ["If this gap lies between the filled and the empty d levels of Pd, excitations within that shell can absorb light far below it.", "The onsets share the error of HSE06's gap. We have no test on such crystals, and in our tests on nine compounds of Pd, Pt or Ir without moments, none an oxide, fluoride or chloride, HSE06 missed the measured gap by 0.3 eV on average, either way.", "Coordinates of k are in the reciprocal axes of the conventional cell.", "The remaining notes are on the crystal's structure and ground state.", "In our tests on compounds of Rh, Ir, Pd, Pt or Au with oxygen or a halogen, the gap in r²SCAN was typically 30 to 50% narrower than HSE06's, which may itself be too wide."], "caution": "Some of these results are doubtful; see the notes after them.", "values": {"refractive_index_at_long_wavelengths": 1.56, "electronic_permittivity": 2.42, "refractive_index_at_589_nm": 1.57, "refractive_index_at_589_nm_by_polarisation": {"along a": 1.59, "along b": 1.56, "along c": 1.56}, "birefringence_at_long_wavelengths": 0.024, "birefringence_at_589_nm": 0.026, "abbe_number": 62, "onset_of_direct_absorption_at_1_per_μm_eV": 4.42, "onset_above_band_gap_eV": 0.32, "onset_of_direct_absorption_at_10_per_μm_eV": 6.99, "direct_absorption_at_589_nm_per_μm": 0, "efficiency_of_an_ideal_solar_cell_0.5_μm_thick_by_direct_absorption_percent": 0.0}, "structure": {"cell": {"a": 17.075, "b": 6.201, "c": 6.196}, "sites": [["Ba", "8d", 0.3396, 0, 0], ["Pd", "4a", 0, 0, 0], ["F", "8e", 0.25, 0.2442, 0.25], ["F", "16g", 0.0826, 0.1581, 0.8416]], "relaxed_in": "r²SCAN", "starting_structure": "a measured one from the Crystallography Open Database"}, "ground_state": {"method": "r²SCAN", "program": "dft", "energy_above_hull_meV_per_atom": 0, "magnetic_order": "none"}, "notes_on_the_results": {"notes": ["Every transition is moved up by 1.91 eV, which makes the least direct gap 4.13 eV, as in HSE06. The band gap in HSE06 is 4.10 eV, and without phonons nothing is absorbed between the two.", "The transition across r²SCAN's least direct gap, at the zone-boundary point k = (0.5, 0.5, 0.5), is forbidden or nearly so: its Kane energy 2|p|²/m is under 0.01 eV. No transition at that point up to 3.0 eV higher has a mean Kane energy of 1 eV.", "Some polarisation reaches 1 per μm at 4.42 eV, but from 4.53 to 6.74 eV none does, and only at 6.77 eV do they all. By axis, it is first reached at 6.77 eV along a, 4.42 eV along b and 4.42 eV along c.", "Up to 11 eV, the mean ε₂, smoothed, has peaks of 1.3 at 7.6 eV and 4.3 at 8.5 eV.", "Spin–orbit coupling, which is left out, narrows the band gap by 0.06 eV, and may move the onsets by as much.", "A weaker band lies below the main absorption, and the onset at 1 per μm may be either's."]}, "run_times": {"this_property": ["HSE06 single point with band energies (18 atoms, 36 k-points, bands at 1 k-point): 46 s on 16 vCPUs (AMD EPYC).", "r²SCAN single point with independent-particle optics, 2 runs (18 atoms, 75 k-points): 12 s (1 k-point for the optics, 59 empty bands) and 4.5 min (95 empty bands) on 4 vCPUs (AMD EPYC).", "Together these used 31 vCPU-minutes."]}}